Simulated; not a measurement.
{"formula": "BaSrMgTaO6", "space_group": "F-43m", "property": "relaxed structure and formation energy", "method": {"name": "r²SCAN", "program": "dft", "known_error": "On oxides and halides in our tests, it missed measured formation enthalpies by 0.07 eV per atom and volumes by 1% on average. Its competing phases and elements may have used any of our builds. Put on one zero, their energies agreed within 0.13 meV per atom in nine of ten, but about one magnetic run in fifty ended in another state."}, "notes": ["A learned potential took the relaxation's first steps, and DFT finished it. No distortion of lower symmetry was looked for, except any that an order of spins or orbitals brings, so the crystal may be unstable against one.", "The values with spin–orbit coupling rest on a further run, with no atom moved and the spins started along c. All the others leave it out.", "The hull is built from a list of measured and predicted phases of these elements, in the same method. Most of those were relaxed by a learned potential and then loosely by DFT, which in a few left the potential's cell as it was.", "In our tests the cohesive energies of 22 transition metals missed by 0.4 eV per atom on average, and a compound carries its elements' errors in proportion.", "The states at the Fermi level are averaged over about 0.1 eV.", "Our list of phases has no other structure of this formula, so none was compared.", "r²SCAN can give a metal moments that are too large, or that the real one lacks, and can choose the wrong order."], "caution": "Some of these results are doubtful; see the notes after them.", "values": {"formation_energy_eV_per_atom": -3.008, "energy_above_hull_meV_per_atom": 89, "cohesive_energy_eV_per_atom": 6.06, "band_gap_eV": 0.0, "states_at_fermi_level_per_eV_per_atom": 0.41, "unenhanced_sommerfeld_coefficient_mJ_per_K2_per_mol_of_atoms": 0.96, "density_g_per_cm3": 6.56, "volume_Å3_per_atom": 13.32, "magnetic_order": "ferromagnetic", "kind_of_order_is_decided_in_this_method": true, "net_moment_μB_per_formula_unit": 1.0, "formation_energy_with_spin_orbit_eV_per_atom": -3.007, "band_gap_with_spin_orbit_eV": 0.0, "states_at_fermi_level_with_spin_orbit_per_eV_per_atom": 0.42, "dimensions_of_bonding": 3, "is_polar": false, "nearest_neighbours_Å": {"Ta–O": 1.98, "Mg–O": 2.07, "Ba–O": 2.87, "Sr–O": 2.87}, "neighbours": {"Ba": "12 O at 2.87 Å [BaO₁₂ cuboctahedron]", "Sr": "12 O at 2.87 Å [SrO₁₂ cuboctahedron]", "Mg": "6 O at 2.07 Å [MgO₆ octahedron]", "Ta": "6 O at 1.98 Å [TaO₆ octahedron]", "O": "1 Ta at 1.98 Å, 1 Mg at 2.07 Å, 2 Sr at 2.87 Å and 2 Ba at 2.87 Å"}, "shortest_distances_of_other_pairs_Å": {"Ba–Mg": 3.51, "Ba–Ta": 3.51, "Sr–Mg": 3.51, "Sr–Ta": 3.51}, "lowest_mixture_of_other_formulas": [{"formula": "Sr3MgTa2O9", "space_group": "P-3c1", "share_of_atoms": 0.5, "formation_energy_eV_per_atom": -3.318, "structure_is_from": "our own calculations"}, {"formula": "Ba3MgTa2O9", "space_group": "P-3m1", "share_of_atoms": 0.25, "formation_energy_eV_per_atom": -3.311, "structure_is_from": "the Materials Project"}, {"formula": "BaO2", "space_group": "I4/mmm", "share_of_atoms": 0.15, "formation_energy_eV_per_atom": -2.087, "structure_is_from": "the Materials Project"}, {"formula": "MgO", "space_group": "Fm-3m", "share_of_atoms": 0.1, "formation_energy_eV_per_atom": -2.973, "structure_is_from": "the Materials Project"}], "energy_above_that_mixture_meV_per_atom": 89}, "structure": {"cell": {"a": 8.107}, "sites": [["Ba", "4a", 0, 0, 0], ["Sr", "4b", 0.5, 0.5, 0.5], ["Mg", "4c", 0.25, 0.25, 0.25], ["Ta", "4d", 0.75, 0.75, 0.75], ["O", "24g", 0.5056, 0.25, 0.25]], "relaxed_in": "r²SCAN", "before_relaxation": {"source": "a calculated one from the Alexandria database", "space_group": "F-43m", "cell": {"a": 8.194}, "sites": [["Ba", "4a", 0, 0, 0], ["Sr", "4b", 0.5, 0.5, 0.5], ["Mg", "4c", 0.25, 0.25, 0.25], ["Ta", "4d", 0.75, 0.75, 0.75], ["O", "24g", 0.5058, 0.25, 0.25]]}}, "notes_on_the_results": {"notes": ["Through its 12 O, Ba shares faces with 6 Sr, 4 Mg and 4 Ta, and corners with 12 Ba. Through its 12 O, Sr shares faces with 6 Ba, 4 Mg and 4 Ta, and corners with 12 Sr. Through its 6 O, Mg shares faces with 4 Ba and 4 Sr, and corners with 6 Ta. Through its 6 O, Ta shares faces with 4 Ba and 4 Sr, and corners with 6 Mg.", "The formation energy is relative to bcc Ba, fcc Sr (ferromagnetic in r²SCAN, unlike the real metal; the moments lower that metal by about 8 meV per Sr atom), hcp Mg, bcc Ta and O₂ molecules.", "The crystal's carriers and moments are those of holes in its anions' p bands. A functional without exact exchange spreads such holes too far, and so can a hybrid on the same symmetric structure. A real crystal would probably trap them, on single anions or in bonds between two, and not be a magnetic metal."]}, "run_times": {"relaxation_and_ground_state": ["The learned potential PET-MAD, first guess at the structure, which DFT may not use (10 atoms): 12 s on 4 vCPUs (AMD EPYC).", "r²SCAN single point, 9 runs: from 7 s (10 atoms, 6×6×6 k-mesh, light settings) to 40 s (20 atoms, 108 k-points, spin-polarised, light settings) on 4 vCPUs (AMD EPYC), summing to 2.7 min.", "r²SCAN single point (20 atoms, 108 k-points, spin-polarised, light settings): 20 s on 16 vCPUs (AMD EPYC).", "r²SCAN relaxation (10 atoms, 7×7×7 k-mesh, spin-polarised, 4 steps): 9 s on 16 vCPUs (AMD EPYC).", "r²SCAN single point with band energies (10 atoms, 9×9×9 k-mesh, bands at 72 k-points, spin-polarised): 13 s on 16 vCPUs (AMD EPYC).", "r²SCAN single point with band energies (10 atoms, 9×9×9 k-mesh, bands at 2 k-points, spin-polarised): 19 s on 4 vCPUs (AMD EPYC).", "r²SCAN single point with density of states (10 atoms, 5×5×5 k-mesh, 10×10×10 k-mesh for the density of states, spin-polarised): 21 s on 4 vCPUs (AMD EPYC).", "r²SCAN+SOC single point with density of states (10 atoms, 5×5×5 k-mesh, 10×10×10 k-mesh for the density of states): 30 s on 16 vCPUs (AMD EPYC).", "Together these used 34 vCPU-minutes."]}}